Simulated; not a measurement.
{"formula": "YIrPdGe2", "space_group": "I-4m2", "property": "electric field gradients and quadrupole couplings", "method": {"name": "r²SCAN", "program": "our DFT code", "known_error": "These runs use's own PAW data, which differ from the ground state's."}, "notes": ["The gradients are for atoms at rest. Vzz is the tensor's principal value of largest size. A coupling is the size of eQVzz/h, for the isotope's tabulated quadrupole moment Q (Stone, IAEA, INDC(NDS)-0833, 2021).", "Spin–orbit coupling is left out, which can move the gradients at and beside Ir. In our tests it moved some heavy elements' by next to nothing, and Bi's in Bi₂Se₃ by over half."], "caution": "Some of these results are doubtful; see the notes after them.", "structure": {"cell": {"a": 4.167, "c": 10.273}, "sites": [["Y", "2a", 0, 0, 0], ["Ir", "2c", 0, 0.5, 0.25], ["Pd", "2d", 0, 0.5, 0.75], ["Ge", "4e", 0, 0, 0.3805]], "relaxed_in": "r²SCAN", "starting_structure": "a calculated one from the Alexandria database"}, "values": {"sites": {"Y": {"Vzz_1e21_V_per_m2": -1.86, "asymmetry": 0.0}, "Ir": {"Vzz_1e21_V_per_m2": -10.1, "asymmetry": 0.0, "Vzz_axis": "along c", "isotope": "191Ir", "quadrupole_coupling_size_MHz": 199, "highest_NQR_line_MHz": 99.5}, "Pd": {"Vzz_1e21_V_per_m2": 2.81, "asymmetry": 0.0, "isotope": "105Pd", "quadrupole_coupling_size_MHz": 44.8, "highest_NQR_line_MHz": 13.5}, "Ge": {"Vzz_1e21_V_per_m2": -4.32, "asymmetry": 0.62, "isotope": "73Ge", "quadrupole_coupling_size_MHz": 20.5, "highest_NQR_line_MHz": 3.31}}}, "ground_state": {"method": "r²SCAN", "program": "our DFT code", "energy_above_hull_meV_per_atom": 68, "magnetic_order": "none"}, "notes_on_the_results": {"notes": ["By Löwdin's projections in our DFT code, Ir's d orbitals hold 8.15 electrons, and dxy + dx²−y² − (dxz + dyz)/2 − dz² is −0.08, with z along the axis of Vzz. These counts move charge from anions to cations, so they compare only between sites with like neighbours, and to about 0.03 electron. A positive imbalance makes Vzz more positive, but uneven p orbitals, which aren't counted, often outweigh it.", "The gradient at Pd is what is left of large parts that cancel. In our repeats of gradients over 0.3 × 10²¹ V/m² that passed our other checks, our DFT code's and VASP's sizes differed by over a quarter at 3 of 36 sites of Pd.", "The gradient at Ir is less sure than the known error says.", "At Y, Pd and Ge, a coarser mesh of k-points may change the gradient by up to a quarter, or by 0.04 × 10²¹ V/m² where it is small."]}, "run_times": {"this_property": ["Our DFT code, r²SCAN single point with electric field gradients (5 atoms, 4,608 k-points): 76 s on 4 vCPUs (Intel Xeon).", "Our DFT code, r²SCAN single point with electric field gradients on a coarser k-mesh as a check (5 atoms, 2,025 k-points): 19 s on 4 vCPUs (Intel Xeon).", "Our DFT code, r²SCAN single point (5 atoms, 972 k-points): 16 s on 4 vCPUs (AMD EPYC).", "Together these used 7.4 vCPU-minutes."]}}